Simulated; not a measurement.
{"formula": "Li2Nb4O11", "space_group": "C2/m", "property": "Bader charges", "method": {"name": "r²SCAN+rVV10, with Bader's analysis of the density", "program": "our DFT code", "known_error": "In our tests on over 100 crystals, our DFT code's and VASP's mean charges of an element differed by 0.01 e in the median, and by about 0.3 e at most, in perchlorates, where our DFT code's match a calculation with all the electrons."}, "notes": ["Sites are numbered by element in the order of the structure's list, and are given only where an element's atoms differ by 0.05 e or more.", "A Bader charge is not an oxidation state: in a salt it's usually smaller, and in an alloy it also counts how the atoms share the space.", "Our own script averages the atoms' charges, and gives any maximum of the density on a bond between two like atoms of a non-metal or metalloid to those atoms.", "The remaining notes are on the crystal's structure and ground state.", "In a wide-gap oxide of Ti, V, Nb, Ta, Mo or W, the gap in r²SCAN+rVV10 is typically 0 to 15% below the measured edge of absorption, by our tests."], "values": {"mean_charges_e": {"Li": 0.93, "Nb": 2.79, "O": -1.18}, "charges_of_unlike_sites_e": {"O1": -1.18, "O2": -1.29, "O3": -1.04, "O4": -1.21, "O5": -1.25, "O6": -1.12}, "mean_basin_volumes_Å3": {"Li": 4.0, "Nb": 9.8, "O": 15.9}}, "structure": {"cell": {"a": 15.499, "b": 3.735, "c": 9.365, "beta": 124.78}, "sites": [["Li", "4i", 0.0991, 0, 0.7317], ["Nb", "4i", 0.1509, 0, 0.1342], ["Nb", "4i", 0.3667, 0, 0.57], ["O", "2a", 0, 0, 0], ["O", "4i", 0.1688, 0, 0.4166], ["O", "4i", 0.1685, 0, 0.9676], ["O", "4i", 0.3127, 0, 0.3338], ["O", "4i", 0.348, 0, 0.788], ["O", "4i", 0.4966, 0, 0.3301]], "relaxed_in": "r²SCAN+rVV10", "starting_structure": "a calculated one from the Materials Project"}, "ground_state": {"method": "r²SCAN+rVV10", "program": "our DFT code", "energy_above_hull_meV_per_atom": 111, "magnetic_order": "none"}, "notes_on_the_results": {"notes": ["The remaining notes are on the crystal's structure and ground state.", "Another structure of this formula, one from the Materials Project in space group C2/c, lies 56 meV per atom below the crystal."]}, "run_times": {"this_property": ["Our DFT code, r²SCAN+rVV10 single point with Bader charges (17 atoms, 160 k-points): 12 s on 16 vCPUs (AMD EPYC)."]}}